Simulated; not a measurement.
{"formula": "C4H2N2O4", "space_group": "P2_12_12_1", "property": "relaxed structure and formation energy", "method": {"name": "r²SCAN+rVV10", "program": "dft", "known_error": "On molecular and organic crystals with hydrogen in our tests, none with a Hubbard U, it put 14 formation energies 0.1 eV per atom below their measured enthalpies, and made volumes 5% too small, on average. Its competing phases and elements may have used any of our builds. Put on one zero, their energies agreed within 0.13 meV per atom in nine of ten, but about one magnetic run in fifty ended in another state."}, "notes": ["A learned potential took the relaxation's first steps, and DFT finished it. No distortion of lower symmetry was looked for, except any that an order of spins or orbitals brings, so the crystal may be unstable against one.", "The hull is built from a list of measured and predicted phases of these elements, in the same method. Most of those were relaxed by a learned potential and then loosely by DFT, which in a few left the potential's cell as it was.", "The cohesive energy is relative to free atoms, and not to free molecules.", "An organic compound can lie far above the hull and still keep, since its bonds change only over high barriers.", "The groups are judged by their atoms' distances, and leave out bonds to metals.", "A label such as C1 counts that element's sites, in the structure's order.", "The formation energy is relative to graphite, H₂ molecules, O₂ molecules and N₂ molecules."], "caution": "Some of these results are doubtful; see the notes after them.", "structure": {"cell": {"a": 5.753, "b": 5.82, "c": 13.588}, "sites": [["C", "4a", 0.0573, 0.2053, 0.3773], ["C", "4a", 0.0751, 0.4214, 0.4405], ["C", "4a", 0.1556, 0.6751, 0.1884], ["C", "4a", 0.2022, 0.9534, 0.6289], ["H", "4a", 0.0495, 0.1587, 0.7326], ["H", "4a", 0.1068, 0.215, 0.0255], ["O", "4a", 0.0531, 0.8065, 0.6319], ["O", "4a", 0.1776, 0.5053, 0.2396], ["O", "4a", 0.2088, 0.0638, 0.3783], ["O", "4a", 0.2426, 0.4531, 0.4934], ["N", "4a", 0.1047, 0.0714, 0.0687], ["N", "4a", 0.1862, 0.1513, 0.6847]], "relaxed_in": "r²SCAN+rVV10", "before_relaxation": {"source": "a measured one, of the deuterated compound, from the Crystallography Open Database", "space_group": "P2_12_12_1", "cell": {"a": 5.821, "b": 5.854, "c": 13.853}, "sites": [["C", "4a", 0.0569, 0.2081, 0.3788], ["C", "4a", 0.0679, 0.4216, 0.4399], ["C", "4a", 0.1514, 0.6741, 0.187], ["C", "4a", 0.2019, 0.9564, 0.6306], ["H", "4a", 0.0583, 0.1648, 0.7353], ["H", "4a", 0.1125, 0.2143, 0.0279], ["O", "4a", 0.057, 0.8052, 0.6367], ["O", "4a", 0.1646, 0.5087, 0.2397], ["O", "4a", 0.2053, 0.0675, 0.3821], ["O", "4a", 0.2305, 0.457, 0.4931], ["N", "4a", 0.1106, 0.0712, 0.0707], ["N", "4a", 0.1908, 0.1541, 0.6852]]}}, "values": {"formation_energy_eV_per_atom": -0.644, "energy_above_hull_meV_per_atom": 176, "cohesive_energy_eV_per_atom": 5.35, "band_gap_eV": 1.89, "gap_is_direct": true, "least_direct_gap_eV": 1.89, "density_g_per_cm3": 2.07, "volume_Å3_per_atom": 9.48, "magnetic_order": "none", "covalent_groups_of_non_metals_per_formula_unit": {"C4H2N2O4": 1}, "dimensions_of_bonding": 0, "is_polar": false, "nearest_neighbours_Å": {"H–N": 1.02, "C–O": 1.2}, "neighbours": {"C1": "1 O at 1.20 Å and 2 C at 1.53 Å", "C2 and C3": "1 O at 1.21 to 1.22 Å, 1 N at 1.36 Å (O–C–N 124°) and 1 C at 1.53 Å", "C4": "1 O at 1.21 Å and 2 N at 1.38 and 1.39 Å", "H1 and H2": "1 N at 1.02 Å, facing 1 O at 2.12 to 2.16 Å (N–H···O 142 to 148°)", "O1, O2, O3 and O4": "1 C at 1.20 to 1.22 Å", "N1 and N2": "1 H at 1.02 Å and 2 C at 1.36 to 1.39 Å (C–N–C 126 to 127°)"}, "lowest_mixture_of_other_formulas": [{"formula": "C3H3O3N3", "space_group": "C2/c", "share_of_atoms": 0.667, "formation_energy_eV_per_atom": -0.711, "structure_is_from": "the Materials Project"}, {"formula": "CO2", "space_group": "Pa-3", "share_of_atoms": 0.25, "formation_energy_eV_per_atom": -1.384, "structure_is_from": "the Materials Project"}, {"formula": "C", "share_of_atoms": 0.083}], "energy_above_that_mixture_meV_per_atom": 176}, "measured": ["The calculation began from the structure of COD 7201829 (doi:10.1039/b716960d).", "Measured: volume 9.84 Å³/atom (2 K, diffraction)."], "notes_on_the_results": {"notes": ["The strongest bonds, judged by their lengths, form separate C₄H₂O₄N₂ groups, and the shortest contact between those is H–O at 2.12 Å. Between atoms other than H it is C–O at 2.65 Å.", "Another structure of this formula, a measured one (COD 2228286) in space group P2_1/c, made of separate C₄H₂O₄N₂ molecules whose atoms are bonded differently, lies 30 meV per atom below the crystal. That structure has a formation energy of −0.675 eV per atom and 9.4 Å³ per atom, and is listed with 24 atoms in its primitive cell. On its own mesh of k-points, that structure's gap is 2.5 eV in r²SCAN+rVV10.", "No moments survive from a start with parallel spins.", "The band gap is direct, at Γ. The conduction bands are as low at a point near k = (0.24, 0, 0), to within 0.01 eV. Here k is in the reciprocal axes of the conventional cell.", "In our tests on crystals of molecules, so narrow a gap in r²SCAN+rVV10 was typically 25 to 40% narrower than HSE06's, which may itself be too narrow."]}, "run_times": {"relaxation_and_ground_state": ["The learned potential PET-MAD, first guess at the structure, which DFT may not use (48 atoms): 19 s on 4 vCPUs (Intel Xeon).", "r²SCAN+rVV10 single point (48 atoms, 18 k-points, spin-polarised): 16 s on 16 vCPUs (Intel Xeon).", "r²SCAN+rVV10 relaxation, 2 runs (48 atoms): 27 s (18 k-points, 9 steps) and 29 s (100 k-points, 2 steps) on 16 vCPUs (Intel Xeon).", "r²SCAN+rVV10 single point with band energies, 2 runs (48 atoms, 24 k-points): 8 s (bands at 19 k-points) and 60 s (bands at 89 k-points) on 16 vCPUs.", "Together these used 39 vCPU-minutes."]}}